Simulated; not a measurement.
{"formula": "La4BiSbTe2", "space_group": "P2/m", "property": "electric field gradients and quadrupole couplings", "method": {"name": "r²SCAN+rVV10", "program": "dft", "known_error": "In our tests on 74 crystals, 83 quadrupole couplings of various elements lay typically 10% from the measured ones, and within 25% four times in five, though small ones can be far off."}, "notes": ["The gradients are for atoms at rest. Vzz is the tensor's principal value of largest size. A coupling is the size of eQVzz/h, for the isotope's tabulated quadrupole moment Q (Stone, IAEA, INDC(NDS)-0833, 2021, and for Bi arXiv:2503.19488). A site's number counts its element's sites in the structure's order. The gradients are calculated with harder PAW data than usual, which can change the gradients at elements other than Bi by about a tenth.", "Spin–orbit coupling is left out, which can move the gradients at and beside Bi, Sb and Te. In our tests it moved some heavy elements' by next to nothing, and Bi's in Bi₂Se₃ by over half."], "caution": "Some of these results are doubtful; see the notes after them.", "structure": {"cell": {"a": 7.965, "b": 4.617, "c": 8.007, "beta": 109.53}, "sites": [["La", "2m", 0.2438, 0, 0.7448], ["La", "2n", 0.246, 0.5, 0.2519], ["Bi", "1a", 0, 0, 0], ["Sb", "1f", 0, 0.5, 0.5], ["Te", "1e", 0.5, 0.5, 0], ["Te", "1g", 0.5, 0, 0.5]], "relaxed_in": "r²SCAN+rVV10", "starting_structure": "a calculated one from the Alexandria database"}, "values": {"sites": {"La1": {"Vzz_1e21_V_per_m2": 0.44, "asymmetry": 0.64, "isotope": "139La", "quadrupole_coupling_size_MHz": 2.21, "highest_NQR_line_MHz": 0.453}, "La2": {"Vzz_1e21_V_per_m2": -0.41, "asymmetry": 0.55, "isotope": "139La", "quadrupole_coupling_size_MHz": 2.07, "highest_NQR_line_MHz": 0.429}, "Bi": {"Vzz_1e21_V_per_m2": 3.44, "asymmetry": 0.02, "Vzz_axis": "at 55° to its shortest bond (to La)", "isotope": "209Bi", "quadrupole_coupling_size_MHz": 35.1, "highest_NQR_line_MHz": 5.86}, "Sb": {"Vzz_1e21_V_per_m2": 1.54, "asymmetry": 0.02, "isotope": "121Sb", "quadrupole_coupling_size_MHz": 20.2, "highest_NQR_line_MHz": 6.05}, "Te1": {"Vzz_1e21_V_per_m2": -2.04, "asymmetry": 0.18}, "Te2": {"Vzz_1e21_V_per_m2": -1.86, "asymmetry": 0.14}}}, "ground_state": {"method": "r²SCAN+rVV10", "program": "dft", "energy_above_hull_meV_per_atom": 2, "magnetic_order": "none"}, "notes_on_the_results": {"notes": ["By Löwdin's projections, Bi's p orbital along the axis of Vzz holds 1.29 electrons, and the two across it 1.28 each on average. These counts move charge from anions to cations, so they compare only between sites with like neighbours, and to about 0.03 electron. In our tests an imbalance of under 0.2 electron followed the gradient poorly.", "At La1, La2, Sb, Te1 and Te2, a coarser mesh of k-points may change the gradient by up to a quarter, or by 0.04 × 10²¹ V/m² where it is small."]}, "run_times": {"this_property": ["r²SCAN+rVV10 single point with electric field gradients, 2 runs (8 atoms, 800 eV cutoff): 87 s (686 k-points) and 2.3 min (1,458 k-points) on 16 vCPUs (AMD EPYC).", "r²SCAN+rVV10 single point (8 atoms, 336 k-points): 22 s on 16 vCPUs (AMD EPYC).", "Together these used 66 vCPU-minutes."]}}